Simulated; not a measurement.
{"formula": "TiSi2", "space_group": "Fddd", "property": "relaxed structure and ground state", "method": {"name": "r²SCAN", "program": "ABINIT 10.8.3", "in_general": "The crystal is relaxed with density functional theory in ABINIT, a plane-wave PAW code, using r²SCAN, a meta-GGA functional, with spin. DFT starts from a learned potential's guess (PET-MAD or PET-OMat) where that lies near the starting structure, and from the starting structure too where the guess goes far. A few collinear magnetic orders are tried wherever a moment survives, and the relaxation keeps the starting symmetry unless such an order lowers it. All this is at 0 K, for perfectly ordered crystals, without zero-point energy, spin–orbit coupling, a Hubbard U or long-range dispersion forces. ABINIT's PAW files are the JTH set, which was made with PBE."}, "structure": {"origin_choice": 2, "cell": {"a": 4.785, "b": 8.232, "c": 8.529}, "sites": [["Ti", "8a", 0.125, 0.125, 0.125], ["Si", "16f", 0.125, 0.4627, 0.125]], "relaxed_in": "r²SCAN", "starting_structure": "a measured one from the Crystallography Open Database", "before_relaxation": {"space_group": "Fddd", "origin_choice": 2, "cell": {"a": 4.8, "b": 8.268, "c": 8.552}, "sites": [["Ti", "8a", 0.125, 0.125, 0.125], ["Si", "16f", 0.125, 0.4617, 0.125]]}}, "values": {"volume_Å3_per_atom": 14.0, "density_g_per_cm3": 4.11, "formation_energy_eV_per_atom": -0.516, "band_gap_eV": 0.0, "magnetic_order": "none"}, "measured": ["Measured at an unlisted temperature: a = 4.800 Å, b = 8.268 Å and c = 8.552 Å (Materials Research Society Symposia Proceedings 646 N4.3.1, 2001; COD 1532210). The relaxed volume is 1.0% smaller. In the measured cell, the relaxed fractional coordinates put every atom within 0.01 Å of its measured place."], "notes_on_the_results": {"notes": ["Relaxed TiSi₂: space group Fddd, 6 atoms in the primitive cell, 14.00 Å³ per atom, 4.11 g/cm³", "Neighbours: Ti has 10 Si (4 at 2.55, 4 at 2.74 and 2 at 2.78 Å) and 4 Ti at 3.20 Å. Si has 5 Si (2 at 2.52, 1 at 2.67 and 2 at 2.79 Å) and 5 Ti (2 at 2.55, 2 at 2.74 and 1 at 2.78 Å).", "Formation energy: −0.516 eV per atom, from ω-Ti (space group P6/mmm, lower in r²SCAN than its usual form) and Si (space group Fd-3m).", "Magnetism: no moments. No lower state came from starting with parallel spins.", "Band gap (r²SCAN): none, so it is a metal. The density of states at the Fermi level, averaged over about 0.1 eV, is 0.36 per eV per atom."]}, "run_times": {"this_calculation": ["ABINIT, r²SCAN single point, 4 runs (6 atoms): from 62 s (288 k-points, light settings) to 2.6 min (288 k-points, spin-polarised, light settings) on 16 vCPUs, summing to 6.4 min.", "The learned potential PET-OMat, finite-difference Hessian to precondition DFT's relaxation, 2 runs (6 atoms): 8 to 10 s each on 4 vCPUs.", "ABINIT, r²SCAN relaxation, 2 runs (6 atoms, 2 steps): 1.9 min (240 k-points) and 3.0 min (576 k-points) on 16 vCPUs.", "ABINIT, r²SCAN single point with band energies (6 atoms, 8×8×8 k-mesh, bands at 223 k-points): 3.7 min on 16 vCPUs (AMD EPYC).", "Together these used 4.0 vCPU-hours."]}}